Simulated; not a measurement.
{"formula": "K3Ag2NiBr9", "space_group": "P2_1/m", "property": "orbital make-up of the electronic states", "method": {"name": "r²SCAN+U+rVV10 (U = 2.4 eV on Ni), with Löwdin's projections of the states", "program": "our DFT code", "known_error": "In our tests on eleven compounds of Cr to Ni, VASP's U, which acts on other orbitals than our DFT code's, gave the d states 1 to 9 points more of the valence edge, in one made the lowest empty state another band's, and moved the d states' centre up by up to 0.4 eV and the anion's p down by up to 0.6 in the five where those were compared, while another choice of orbitals often changes a share by 10 to 60% of itself."}, "notes": ["Our DFT code projects the states on free atoms' orbitals, made orthogonal by Löwdin's method, and our own script averages over energy, so counts and shares are approximate.", "A shell's centre is the mean energy of the middle 80% of its filled states, over all its element's atoms, and its marks are the means around their 10% and 90% points. Its count includes its share of the bonds, so a formally empty shell has one too.", "Energies are from the Fermi level, and states are counted down to −12 eV, or −17 for K 3p and Br 4p. A shell may have gaps between its marks, so its centre is a mean and needn't be a level. Weight in a distant band can pull a mark far out, and the centre too.", "The U lowers the filled states of the shell that it acts on and raises the empty ones, so these figures depend on its size.", "Densities of states are of both spins, and are converged to about 5%, except beside narrow peaks and in dips. Those at the Fermi level are averaged over about 0.1 eV, so beside a steep edge they take in its tail.", "The empty d shell of K isn't projected on, though those of Ca, Sr and Ba are. So the other atoms' figures take in part of that weight, and can read up to about a fifth higher than they would beside one of those three.", "The rest of the states lies in shells that aren't named, such as most elements' outer s, or in no orbital, as between the atoms. Most metals' empty p shells aren't projected on, so their neighbours' counts and shares take in part of that weight.", "These states are calculated without spin–orbit coupling, which would split Br 4p.", "The remaining notes are on the crystal's structure and ground state.", "r²SCAN+U+rVV10 can choose the wrong magnetic order, or give one to a crystal that really has none.", "With a U, an order of the d orbitals can distort a crystal far more than it really does."], "caution": "The crystal's structure or ground state is in some doubt; see the notes after the results.", "structure": {"cell": {"a": 9.186, "b": 7.299, "c": 12.728, "beta": 90.16}, "sites": [["K", "2e", 0.0076, 0.25, 0.2538], ["K", "2e", 0.3194, 0.25, 0.595], ["K", "2e", 0.6774, 0.25, 0.9062], ["Ag", "2e", 0.1758, 0.25, 0.9205], ["Ag", "2e", 0.8217, 0.25, 0.5785], ["Ni", "2e", 0.5015, 0.25, 0.2507], ["Br", "2a", 0, 0, 0], ["Br", "2c", 0, 0, 0.5], ["Br", "2e", 0.3038, 0.25, 0.1188], ["Br", "2e", 0.7023, 0.25, 0.3807], ["Br", "2e", 0.995, 0.25, 0.7498], ["Br", "4f", 0.3658, 0.5045, 0.8574], ["Br", "4f", 0.3702, 0.0058, 0.3594]], "relaxed_in": "r²SCAN+U+rVV10 (U = 2.4 eV on Ni)", "starting_structure": "a calculated one from the Alexandria database"}, "values": {"filled_shells": {"K 3p": {"electrons_per_atom": 6.0, "centre_eV": -12.75, "lower_mark_eV": -12.8, "upper_mark_eV": -12.7}, "Ag 4d": {"electrons_per_atom": 9.6, "centre_eV": -3.67, "lower_mark_eV": -4.8, "upper_mark_eV": -1.7}, "Ni 3d": {"electrons_per_atom": 8.3, "centre_eV": -3.79, "lower_mark_eV": -5.5, "upper_mark_eV": -1.8}, "Br 4p": {"electrons_per_atom": 5.5, "centre_eV": -2.03, "lower_mark_eV": -4.4, "upper_mark_eV": -0.7}}, "states_at_the_fermi_level_per_eV_per_atom": 0.22, "mean_states_per_eV_per_atom_in_ranges_from_the_fermi_level": {"−1.5 to 0 eV": 1.01, "−0.3 to 0 eV": 0.23, "0 to 0.3 eV": 0.28, "0 to 1.5 eV": 0.088}, "shares_at_the_fermi_level_percent": {"Br 4p": 70, "Ag 4d": 25, "Ni 3d": 3, "the rest": 3}, "states_at_the_fermi_level_per_eV_per_atom_of_its_element": {"Ag 4d": 0.42, "Ni 3d": 0.096, "Br 4p": 0.26}}, "ground_state": {"method": "r²SCAN+U+rVV10", "program": "our DFT code", "energy_above_hull_meV_per_atom": 46, "magnetic_order": "antiferromagnetic"}, "notes_on_the_results": {"notes": ["Within 1.5 eV of the Fermi level the density of states, per eV and atom and averaged over about 0.1 eV, is highest (1.69) at −1.35 eV. It stays above half of that from −2.33 to −0.58 eV, which reaches beyond those 1.5 eV. Within 1.5 eV of the Fermi level it is lowest (0.000) at +1.25 eV.", "The remaining notes are on the crystal's structure and ground state.", "The crystal's relaxation began in space group P-3m1 with 15 atoms in the primitive cell, and didn't keep that symmetry.", "The electrons with a U may settle in several states, and this is the lowest that a search found in this cell.", "The ground state's Fermi level lies about 0.7 eV below a gap of about 1.2 eV, with 8 holes between them for every 60 atoms.", "The crystal comes out as a metal with its U, which suits insulators: a U favours moments, and an order of charges or orbitals that would open a gap can be missed."]}, "run_times": {"this_property": ["Our DFT code, r²SCAN+U+rVV10 single point with density of states (60 atoms, 60 k-points, 189-point k-mesh for the density of states, spin-polarised): 11 min on 32 vCPUs (Intel Xeon)."]}}